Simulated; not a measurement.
{"formula": "Rb5Fe3O6", "space_group": "I-42d", "property": "Bader charges", "method": {"name": "r²SCAN+U (U = 2.5 eV on Fe), with Bader's analysis of the density", "program": "our DFT code", "known_error": "In our tests on over 100 crystals, our DFT code's and VASP's mean charges of an element differed by 0.01 e in the median, and by about 0.3 e at most, in perchlorates, where our DFT code's match a calculation with all the electrons."}, "notes": ["Sites are numbered by element in the order of the structure's list, and are given only where an element's atoms differ by 0.05 e or more.", "A Bader charge is not an oxidation state: in a salt it's usually smaller, and in an alloy it also counts how the atoms share the space.", "Our own script averages the atoms' charges, and gives any maximum of the density on a bond between two like atoms of a non-metal or metalloid to those atoms.", "The remaining notes are on the crystal's structure and ground state.", "In our tests on oxides, the gap in r²SCAN with a U missed measured ones by 0.5 eV on average, and was about as often too wide as too narrow.", "r²SCAN+U can choose the wrong magnetic order, or give one to a crystal that really has none."], "caution": "The crystal's structure or ground state is in some doubt; see the notes after the results.", "structure": {"cell": {"a": 8.668, "c": 14.775}, "sites": [["Rb", "4a", 0, 0, 0], ["Rb", "8c", 0, 0, 0.2446], ["Rb", "8d", 0.2856, 0.25, 0.125], ["Fe", "4b", 0, 0, 0.5], ["Fe", "8d", 0.7591, 0.25, 0.125], ["O", "8d", 0.971, 0.25, 0.125], ["O", "16e", 0.0777, 0.1581, 0.4253]], "relaxed_in": "r²SCAN+U (U = 2.5 eV on Fe)", "starting_structure": "a calculated one from the Materials Project"}, "values": {"mean_charges_e": {"Rb": 0.81, "Fe": 1.36, "O": -1.36}, "charges_of_unlike_sites_e": {"Fe1": 1.73, "Fe2": 1.18}, "mean_basin_volumes_Å3": {"Rb": 25.5, "Fe": 14.1, "O": 17.9}}, "ground_state": {"method": "r²SCAN+U", "program": "our DFT code", "energy_above_hull_meV_per_atom": 3, "magnetic_order": "ferrimagnetic"}, "notes_on_the_results": {"notes": ["The remaining notes are on the crystal's structure and ground state.", "The lowest calculated mixture of competing phases rests on the fitted energy of Fe, with which that metal's compounds are usually off by 0.1 eV for each of its atoms, and seldom by over 0.3. Alloys and other metal-rich compounds of Fe are left out in r²SCAN+U, and one of them might lower the mixture."]}, "run_times": {"this_property": ["Our DFT code, r²SCAN+U single point with Bader charges (28 atoms, 75 k-points, spin-polarised): 56 s on 16 vCPUs (AMD EPYC)."]}}